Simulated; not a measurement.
{"formula": "WNiB2", "space_group": "Pnma", "property": "electric field gradients and quadrupole couplings", "method": {"name": "r²SCAN", "program": "our DFT code", "known_error": "In our tests on 74 crystals, 83 quadrupole couplings of various elements lay typically 10% from the measured ones, and within 25% four times in five, though small ones can be far off."}, "notes": ["The gradients are for atoms at rest. Vzz is the tensor's principal value of largest size. A coupling is the size of eQVzz/h, for the isotope's tabulated quadrupole moment Q (Stone, IAEA, INDC(NDS)-0833, 2021). A site's number counts its element's sites in the structure's order.", "Spin–orbit coupling is left out, which can move the gradients at and beside W. In our tests it moved some heavy elements' by next to nothing, and Bi's in Bi₂Se₃ by over half.", "The gradient at Ni is less sure than the known error says. In our repeats of gradients over 0.3 × 10²¹ V/m² that passed our other checks, our DFT code's and VASP's sizes differed by over a quarter at 17 of 48 sites of Ni and 12 of 44 of Ir, against 4% of all others.", "We haven't compared a gradient at W with measurement, so the known error doesn't cover it."], "caution": "Some of these results are doubtful; see the notes after them.", "structure": {"cell": {"a": 5.998, "b": 3.053, "c": 7.936}, "sites": [["W", "4c", 0.1264, 0.25, 0.1249], ["Ni", "4c", 0.0038, 0.25, 0.6187], ["B", "4c", 0.1746, 0.25, 0.8294], ["B", "4c", 0.2362, 0.25, 0.4214]], "relaxed_in": "r²SCAN", "starting_structure": "a calculated one from the Alexandria database"}, "values": {"sites": {"W": {"Vzz_1e21_V_per_m2": 7.08, "asymmetry": 0.18}, "Ni": {"Vzz_1e21_V_per_m2": 2.68, "asymmetry": 0.3, "isotope": "61Ni", "quadrupole_coupling_size_MHz": 10.5, "highest_NQR_line_MHz": 5.33}, "B1": {"Vzz_1e21_V_per_m2": -0.4, "asymmetry": 0.88, "Vzz_axis": "at 60° to its shortest bond (to B)", "isotope": "11B", "quadrupole_coupling_size_MHz": 0.391, "highest_NQR_line_MHz": 0.219}, "B2": {"Vzz_1e21_V_per_m2": 0.27, "asymmetry": 0.4, "Vzz_axis": "at 81° to its shortest bond (to B)", "isotope": "11B", "quadrupole_coupling_size_MHz": 0.27, "highest_NQR_line_MHz": 0.138}}}, "ground_state": {"method": "r²SCAN", "program": "our DFT code", "energy_above_hull_meV_per_atom": 32, "magnetic_order": "none"}, "notes_on_the_results": {"notes": ["By Löwdin's projections, B1's p orbital along the axis of Vzz holds 0.96 electrons, and the two across it 0.89 each on average; B2's p orbital along the axis of Vzz holds 0.94 electrons, and the two across it 0.92 each on average. These counts move charge from anions to cations, so they compare only between sites with like neighbours, and to about 0.03 electron. In our tests an imbalance of under 0.2 electron followed the gradient poorly.", "At W and Ni, a coarser mesh of k-points may change the gradient by up to a quarter, or by 0.04 × 10²¹ V/m² where it is small.", "Where the asymmetry is near 1, Vzz's sign and axis say little."]}, "run_times": {"this_property": ["Our DFT code, r²SCAN single point with electric field gradients, 2 runs (16 atoms): 12 s (630 k-points) and 16 s (1,260 k-points) on 16 vCPUs (AMD EPYC).", "Our DFT code, r²SCAN single point (16 atoms, 630 k-points): 16 s on 16 vCPUs (AMD EPYC).", "Together these used 12 vCPU-minutes."]}}